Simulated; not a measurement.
{"formula": "Co3PdPt12", "space_group": "P4/mmm", "property": "electric field gradients and quadrupole couplings", "method": {"name": "r²SCAN", "program": "dft", "known_error": "In our tests on 74 crystals, none a known magnet or with a U, 83 quadrupole couplings lay typically 10% from the measured ones, but small ones can be far off, and in four salts with nearly degenerate d orbitals Fe's Mössbauer splittings were mostly 1.6 to 3 times too large."}, "notes": ["Spin–orbit coupling is left out, which can move the gradients at and beside Pt. In our tests it moved some heavy elements' by next to nothing, and Bi's in Bi₂Se₃ by over half.", "The gradients are those of the magnetic state, whose order, uneven filling of the orbitals or slight distortion can give a site a gradient or an asymmetry that the structure's symmetry forbids.", "The remaining notes are on the crystal's structure and ground state.", "r²SCAN can give a metal moments that are too large, or that the real one lacks, and can choose the wrong order."], "caution": "Some of these results are doubtful; see the notes after them.", "structure": {"cell": {"a": 3.882, "c": 15.566}, "sites": [["Co", "1a", 0, 0, 0], ["Co", "2g", 0, 0, 0.249], ["Pd", "1b", 0, 0, 0.5], ["Pt", "1c", 0.5, 0.5, 0], ["Pt", "1d", 0.5, 0.5, 0.5], ["Pt", "2h", 0.5, 0.5, 0.2472], ["Pt", "4i", 0, 0.5, 0.1239], ["Pt", "4i", 0, 0.5, 0.3701]], "relaxed_in": "r²SCAN", "starting_structure": "a calculated one from the Alexandria database"}, "values": {"sites": null}, "ground_state": {"method": "r²SCAN", "program": "dft", "energy_above_hull_meV_per_atom": 0, "magnetic_order": "ferromagnetic"}, "notes_on_the_results": {"notes": ["The gradients are for atoms at rest. Vzz is the tensor's principal value of largest size, in 10²¹ V/m², and η its asymmetry. A site's number counts its element's sites in the structure's order. None is given as a value, since a gradient at Pt didn't settle.", "At Pt1, Vzz = −7.81 along c and η = 0.", "The gradient at Pt2 didn't settle, since its Vzz of about +0.27 changes by 0.35 on a coarser mesh of k-points.", "At Pt3, Vzz = −7.04 along c and η = 0.", "At Pt4, Vzz = −7.50 at right angles to c and η = 0.05.", "At Pt5, Vzz = −2.52 at right angles to c and η = 0.44.", "By Löwdin's projections, Pt1's d orbitals hold 8.98 electrons, and dxy + dx²−y² − (dxz + dyz)/2 − dz² is +0.08, with z along the axis of Vzz; Pt3's d orbitals hold 8.97 electrons, and dxy + dx²−y² − (dxz + dyz)/2 − dz² is +0.09, with z along the axis of Vzz; Pt4's d orbitals hold 8.98 electrons, and dxy + dx²−y² − (dxz + dyz)/2 − dz² is +0.09, with z along the axis of Vzz. These counts move charge from anions to cations, so they compare only between sites with like neighbours, and to about 0.03 electron. A positive imbalance makes Vzz more positive, but uneven p orbitals, which aren't counted, often outweigh it.", "Vzz at other sites: Co1 +0.13, Co2 −1.38, Pd −2.45.", "At another element's site that isn't called unsure, a coarser mesh of k-points may change the gradient by up to a quarter, or by 0.04 × 10²¹ V/m² where it is small."]}, "run_times": {"this_property": ["r²SCAN single point with electric field gradients, 2 runs (16 atoms, spin-polarised, 800 eV cutoff): 1.9 min (392 k-points) and 3.4 min (768 k-points) on 16 vCPUs (AMD EPYC).", "r²SCAN single point (16 atoms, 864 k-points, spin-polarised): 1.8 min on 16 vCPUs (AMD EPYC).", "Together these used 1.9 vCPU-hours."]}}